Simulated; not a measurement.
{"formula": "La3MgNi3", "space_group": "Cmcm", "property": "orbital make-up of the electronic states", "method": {"name": "r²SCAN, with Löwdin's projections of the states", "program": "our DFT code", "known_error": "In our tests on 61 crystals, our DFT code and VASP agreed within 0.05 eV on a centre and 1 point on a share nine times in ten, but another choice of orbitals often changes a share by 10 to 60% of itself, and typically moves a centre by 0.1 eV, or by 0.3 for an early metal's d and 0.7 for a metal's p."}, "notes": ["Our DFT code projects the states on free atoms' orbitals, made orthogonal by Löwdin's method, and our own script averages over energy, so counts and shares are approximate.", "A shell's centre is the mean energy of the middle 80% of its filled states, over all its element's atoms, and its marks are the means around their 10% and 90% points. Its count includes its share of the bonds, so a formally empty shell has one too.", "Energies are from the Fermi level, and states are counted down to −12 eV, or −17 for La 5d. A shell may have gaps between its marks, so its centre is a mean and needn't be a level. Weight in a distant band can pull a mark far out, and the centre too.", "Densities of states are of both spins, and are converged to about 5%, except beside narrow peaks and in dips. Those at the Fermi level are averaged over about 0.1 eV, so beside a steep edge they take in its tail.", "The rest of the states lies in shells that aren't named, such as most elements' outer s, or in no orbital, as between the atoms. Most metals' empty p shells aren't projected on, so their neighbours' counts and shares take in part of that weight.", "The d shell of La is wide enough to take in part of the neighbours' states, so its weight in the filled states and at the Fermi level can be too high.", "The f shell of La is empty in the free atom, so its count is mixed in from other states, and its weight in the filled states and at the Fermi level depends much on the projection."], "values": {"filled_shells": {"La 5d": {"electrons_per_atom": 2.5, "centre_eV": -1.89, "lower_mark_eV": -3.7, "upper_mark_eV": -0.3}, "La 4f": {"electrons_per_atom": 0.2, "centre_eV": -1.5, "lower_mark_eV": -2.7, "upper_mark_eV": -0.2}, "Ni 3d": {"electrons_per_atom": 8.9, "centre_eV": -1.8, "lower_mark_eV": -2.4, "upper_mark_eV": -1.1}}, "states_at_the_fermi_level_per_eV_per_atom": 0.83, "mean_states_per_eV_per_atom_in_ranges_from_the_fermi_level": {"−1.5 to 0 eV": 1.15, "−0.3 to 0 eV": 0.84, "0 to 0.3 eV": 0.91, "0 to 1.5 eV": 1.05}, "shares_at_the_fermi_level_percent": {"La 5d": 51, "Ni 3d": 25, "La 4f": 5, "the rest": 19}, "states_at_the_fermi_level_per_eV_per_atom_of_its_element": {"La 5d": 0.99, "La 4f": 0.095, "Ni 3d": 0.48}}, "structure": {"cell": {"a": 4.394, "b": 10.087, "c": 14.051}, "sites": [["La", "4c", 0, 0.016, 0.25], ["La", "8f", 0, 0.2971, 0.1062], ["Mg", "4a", 0, 0, 0], ["Ni", "4c", 0, 0.7133, 0.25], ["Ni", "8f", 0, 0.4133, 0.5916]], "relaxed_in": "r²SCAN", "starting_structure": "a calculated one from the Alexandria database"}, "ground_state": {"method": "r²SCAN", "program": "our DFT code", "energy_above_hull_meV_per_atom": 45, "magnetic_order": "none"}, "notes_on_the_results": {"notes": ["Within 1.5 eV of the Fermi level the density of states, per eV and atom and averaged over about 0.1 eV, is highest (2.72) at −1.40 eV. It stays above half of that from −2.58 to −1.18 eV, which reaches beyond those 1.5 eV. Within 1.5 eV of the Fermi level it is lowest (0.71) at −0.45 eV."]}, "run_times": {"this_property": ["Our DFT code, r²SCAN single point with density of states (14 atoms, 243 k-points, 1,280-point k-mesh for the density of states): 62 s on 16 vCPUs (Intel Xeon)."]}}